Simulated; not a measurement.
{"material": "amorphous Ti₈₈Bi₁₂ oxide", "nominal_atomic_percent": {"Bi": 4.08, "O": 65.99, "Ti": 29.93}, "how_its_cells_were_made": "The learned potential PET-MAD-S 1.6 cooled 6 melts of about 100 atoms (starting temperature 2900 to 3500 K) at 63 to 77 K/ps, with its pressure corrected to DFT's, to 45% of their starting temperature, and then to 300 K in a few ps. VASP, in r²SCAN+rVV10 without spin, then relaxed each glass's atoms and volume at 0 K. Springs kept the hot anions from pairing. So fast a quench leaves more disorder than a real glass has, and the composition may really crystallise or unmix.", "cell": "Number 4 of 6. One cell's values scatter about the glass's.", "atoms_in_the_cell": {"Bi": 4, "O": 66, "Ti": 30}, "structure": {"method": "A learned potential's quench, last relaxed in r²SCAN+rVV10 by our DFT code.", "cubic_cell_side_angstrom": 10.593, "positions_angstrom": {"Bi": [[9.87, 6.92, 2.34], [6.04, 6.37, 8.0], [5.26, 7.98, 3.79], [3.9, 4.29, 0.48]], "O": [[4.28, 1.33, 2.62], [2.3, 0.9, 5.02], [9.36, 4.51, 5.28], [9.79, 0.51, 2.57], [7.98, 5.8, 2.9], [0.4, 6.43, 4.16], [8.58, 3.1, 2.25], [1.12, 8.32, 1.5], [3.02, 8.36, 10.4], [7.46, 0.01, 9.13], [6.51, 8.45, 8.57], [0.03, 6.8, 10.37], [5.74, 6.93, 2.0], [4.06, 0.25, 10.44], [0.84, 9.31, 3.96], [0.12, 0.01, 7.21], [1.54, 2.82, 7.11], [10.28, 1.78, 5.17], [1.49, 3.77, 4.43], [6.6, 8.83, 5.75], [8.27, 8.53, 3.49], [9.01, 10.39, 4.81], [0.27, 5.01, 2.03], [2.43, 2.7, 9.61], [6.08, 5.96, 5.15], [7.89, 7.13, 10.38], [6.56, 3.68, 4.18], [6.19, 9.79, 2.86], [5.54, 5.77, 10.07], [4.04, 5.37, 6.96], [4.3, 2.77, 4.93], [9.76, 9.09, 9.56], [10.37, 8.2, 5.92], [1.19, 0.02, 10.47], [9.55, 6.95, 7.9], [0.22, 4.8, 7.23], [9.28, 2.48, 7.4], [5.06, 0.41, 5.66], [3.66, 5.25, 4.23], [1.57, 1.11, 2.68], [7.97, 4.91, 8.27], [6.2, 3.46, 6.61], [4.87, 10.2, 7.99], [7.1, 1.33, 3.85], [6.97, 2.62, 9.39], [8.5, 9.54, 7.11], [1.35, 8.18, 8.39], [5.95, 4.16, 1.52], [3.0, 8.9, 5.76], [8.18, 9.94, 1.05], [9.38, 1.75, 0.13], [2.63, 7.26, 3.48], [1.64, 6.6, 6.27], [2.32, 5.33, 9.0], [0.81, 2.74, 1.06], [7.25, 1.14, 6.68], [2.9, 5.91, 1.45], [2.55, 0.37, 7.9], [5.84, 9.16, 0.25], [6.5, 1.35, 1.27], [10.37, 4.23, 9.71], [4.16, 7.6, 8.26], [3.87, 9.2, 2.29], [2.93, 3.62, 2.4], [8.45, 4.94, 0.43], [8.41, 6.73, 5.51]], "Ti": [[4.65, 9.06, 9.45], [0.48, 0.45, 4.03], [6.72, 5.86, 0.93], [2.11, 5.2, 3.26], [10.27, 8.88, 7.74], [9.27, 5.82, 9.48], [7.62, 3.19, 7.8], [8.03, 10.32, 3.01], [0.37, 3.39, 5.83], [9.9, 3.8, 1.02], [1.61, 7.95, 4.86], [2.72, 6.58, 7.74], [7.74, 5.19, 4.53], [8.44, 8.6, 5.37], [7.73, 8.98, 10.17], [1.27, 3.85, 8.6], [6.06, 1.93, 5.3], [6.53, 10.0, 7.23], [2.58, 0.89, 9.58], [0.86, 8.43, 10.19], [6.89, 2.82, 2.51], [3.01, 2.16, 3.58], [9.26, 0.82, 6.51], [7.67, 1.29, 10.4], [3.33, 0.01, 6.26], [10.15, 6.19, 6.19], [4.99, 10.53, 1.61], [2.84, 7.81, 1.57], [0.28, 1.07, 1.13], [4.8, 4.62, 5.44]]}}, "density": {"method": "The volume that VASP's r²SCAN+rVV10 gave after the learned potential's quench.", "known_error": "It was 4% from the measured density (root mean square) in 45 oxide glasses and dense films.", "g_per_cm3": 4.65}, "thermal_conductivity": {"method": "Calculated by the harmonic theory of Allen and Feldman, in r²SCAN+rVV10 without spin, by our plane-wave PAW DFT code. That relaxed the cell's atoms again at its volume, to 0.003 eV/Å, and found its force constants by perturbation theory, at 500 eV and Γ. They were interpolated to 4×4×4 wavevectors, with the long-ranged forces of the Born charges. A mode's diffusivity sums its couplings to the others by the heat flux, and we gave that sum's delta function a Gaussian's standard deviation of 1.2 meV, which is four spacings of the lower half of the modes. The modes have Bose–Einstein statistics, and the structure is frozen at every temperature. Anharmonicity, the long free paths of sound waves, any electrons' heat and a film's interfaces are left out.", "known_error": "It usually reads low, and it failed its check on films. For about 55 bulk oxide glasses at room temperature, it gave a median 0.8 of the measured value, and 0.65 to 1.1 for eight in ten. About a quarter of those were measured as diffusivities, which we multiplied by our own heat capacities. For 19 oxide and nitride films the median was 0.8 too, but that range was 0.5 to 1.6, and it predicted the changes between one laboratory's films no better than assuming none. In–Zn and In–Ga–Zn oxides read 0.45 to 0.75, and no oxide of Hf or Zr could be checked. Other temperatures are nearly unchecked, and the cold values can be much lower still, as Si₃N₄'s was at 100 K.", "at_300_k_w_per_m_k": 1.09, "along_x_y_and_z_at_300_k_w_per_m_k": [1.03, 1.15, 1.09], "by_temperature_w_per_m_k": {"100 K": 0.496, "150 K": 0.728, "200 K": 0.892, "250 K": 1.01, "300 K": 1.09, "400 K": 1.19, "500 K": 1.25, "600 K": 1.28}}, "dielectric_response": {"method": "Perturbation theory in r²SCAN+rVV10 by our DFT code, on a shifted 2×2×2 mesh, with the ions' part from the harmonic modes at Γ. One soft mode can dominate that part in a cell.", "known_error": "These weren't themselves checked against measurements. In 356 oxide cells both constants were a median 2% above those of a method in VASP, whose static constant erred by about 25% against measured oxides. That one was 1.6 to 1.8 times too high for five of nine films with much La or Zr, and only 0.4 to 0.6 of the four highest measured constants, those of Nb₂O₅, SrTa₂O₆, LaLuO₃ and a bismuth borate.", "electronic_dielectric_constant": 5.63, "static_dielectric_constant": 34.6, "mean_born_charges_e": {"Bi": 4.64, "O": -2.69, "Ti": 5.29}}, "run_times": ["r²SCAN+rVV10 relaxation, perturbation theory with a field and Allen–Feldman sums in our DFT code (100 atoms): 568 s on 16 vCPUs (AMD EPYC)."]}